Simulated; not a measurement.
{"formula": "SrMg3TiN4", "space_group": "Cm", "property": "dielectric response", "method": {"name": "r²SCAN perturbation theory, at 0 K", "program": "dft", "known_error": "In our tests against measurements, in r²SCAN, electronic permittivities over 5, in transition metals' compounds, were typically 16% too high (12 crystals), and static ones under 20 in those compounds were 13% off (10, mostly measured at room temperature)."}, "notes": ["The indices and the reflectance, at normal incidence, hold well below the gap and above the vibrations, and the polarisability is by Clausius and Mossotti's relation. A single permittivity is a mean over directions, and the single index and the reflectance follow from the mean electronic permittivity. The principal indices are listed lowest first, and the birefringence is their spread.", "Tensors have x along a and y in the plane of a and b, and a Born tensor is that of the atom at its site's listed position, with a row for each direction of the field. An element's sites are numbered in the structure's order.", "The listed frequencies are harmonic, at Γ and transverse, with each degenerate set given once. Stability away from Γ wasn't calculated.", "The static permittivity is for a cell that keeps its shape, so it leaves out any part from a piezoelectric strain.", "The remaining notes are on the crystal's structure and ground state.", "The gap in r²SCAN is typically 20 to 30% too narrow, by our tests."], "caution": "Some of these results are doubtful; see the notes after them.", "values": {"static_permittivity": 15.5, "electronic_permittivity": 5.54, "ionic_permittivity": 10.0, "refractive_index": 2.35, "principal_refractive_indices": [2.325, 2.337, 2.398], "birefringence": 0.073, "reflectance_below_the_gap": 0.163, "electronic_polarisability_Å3_per_formula_unit": 17.3, "static_permittivity_tensor": [[14.2, 0, 1.1], [0, 17.6, 0], [1.1, 0, 14.8]], "electronic_permittivity_tensor": [[5.75, 0, 0.02], [0, 5.46, 0], [0.02, 0, 5.41]], "born_charges_e": [{"site": "Sr", "mean": 2.62, "tensor": [[2.4, 0, -0.3], [0, 2.62, 0], [-0.27, 0, 2.83]]}, {"site": "Mg1", "mean": 1.82, "tensor": [[1.74, 0, 0.19], [0, 1.69, 0], [-0.14, 0, 2.04]]}, {"site": "Mg2", "mean": 1.67, "tensor": [[1.84, 0, 0.41], [0, 1.64, 0], [0.39, 0, 1.53]]}, {"site": "Mg3", "mean": 1.94, "tensor": [[2.33, 0, -0.12], [0, 1.68, 0], [0.34, 0, 1.81]]}, {"site": "Ti", "mean": 3.2, "tensor": [[3.26, 0, 0.27], [0, 3.99, 0], [0.22, 0, 2.37]]}, {"site": "N1", "mean": -3.02, "tensor": [[-1.93, 0, 0.24], [0, -4.62, 0], [0.38, 0, -2.52]]}, {"site": "N2", "mean": -2.77, "tensor": [[-2.98, 0, -1.2], [0, -2.13, 0], [-0.83, 0, -3.21]]}, {"site": "N3", "mean": -2.76, "tensor": [[-2.82, 0, -0.1], [0, -2.69, 0], [-0.11, 0, -2.77]]}, {"site": "N4", "mean": -2.7, "tensor": [[-3.85, 0, 0.62], [0, -2.17, 0], [0.02, 0, -2.09]]}], "infrared_active_frequencies_cm-1": [89, 121, 151, 174, 217, 268, 277, 291, 305, 337, 342, 368, 430, 456, 470, 473, 496, 505, 515, 536, 596, 604, 674, 771], "permittivity_that_each_adds": [2.4, 1.53, 0.88, 0.08, 0.0, 0.43, 0.53, 0.02, 0.03, 0.19, 0.16, 0.02, 0.23, 0.08, 0.46, 0.0, 0.18, 0.08, 0.22, 1.19, 0.69, 0.34, 0.2, 0.07], "other_optical_frequencies_cm-1": [], "highest_polar_longitudinal_frequency_cm-1": 800}, "structure": {"cell": {"a": 11.71, "b": 3.438, "c": 8.337, "beta": 134.07}, "sites": [["Sr", "2a", 0, 0, 0], ["Mg", "2a", 0.1741, 0, 0.8271], ["Mg", "2a", 0.366, 0, 0.5538], ["Mg", "2a", 0.8147, 0, 0.1869], ["Ti", "2a", 0.6309, 0, 0.4469], ["N", "2a", 0.2095, 0, 0.6151], ["N", "2a", 0.4136, 0, 0.1782], ["N", "2a", 0.5907, 0, 0.8559], ["N", "2a", 0.7439, 0, 0.3594]], "relaxed_in": "r²SCAN", "starting_structure": "a calculated one, made by putting other elements into a structure from the Materials Project or the Crystallography Open Database and relaxing it with the learned potential PET-OMat"}, "ground_state": {"method": "r²SCAN", "program": "dft", "energy_above_hull_meV_per_atom": 35, "magnetic_order": "none"}, "notes_on_the_results": {"notes": ["The k-mesh may be coarse for the vibrations. It wasn't refined further, since a small error in their forces would change the static permittivity by under 4%.", "Of the 10.0 that the ions add to the mean permittivity, 2.40 comes from the vibration at 89 cm⁻¹ (kinetic energy 67% Sr, 12% Mg and 11% N), 1.53 from that at 121 cm⁻¹ (59% Sr, 17% N, 13% Ti and 11% Mg) and 1.19 from that at 536 cm⁻¹ (74% N and 23% Ti). The polar vibrations' mean frequency, weighted by what each adds and taken over inverse squares, is 144 cm⁻¹.", "The lowest optical vibration's kinetic energy is 67% Sr, 12% Mg and 11% N, and the highest one's 89% N.", "The remaining notes are on the crystal's structure and ground state.", "The crystal lies 35 meV per atom above another structure of this formula, one built by analogy with a form of SrMg₃SiN₄, in space group I4_1/a."]}, "run_times": {"this_property": ["r²SCAN DFPT Γ-point phonons, permittivity and Born charges with their ground state (9 atoms, 144 k-points, further k-points of its own for the field's response): 28 s on 16 vCPUs (Intel Xeon)."]}}